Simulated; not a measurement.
{"formula": "ZrMn2Al5", "space_group": "I4/mmm", "property": "magnetic moments under pressure", "method": {"name": "r²SCAN, from cells of slightly less and more volume with the shape and atoms relaxed, at 0 K", "program": "dft", "known_error": "In our tests of r²SCAN on three strongly magnetic metals, the net moment's fall with pressure was within 12% of the measured one in two of them, but three times too small in YFe₂, and in 29 crystals whose d ln m/d ln V was 1 or more, another meta-GGA found no magnetic order in half, and typically differed by a factor of two in the rest."}, "notes": ["The remaining notes are on the crystal's structure and ground state.", "r²SCAN can give a metal moments that are too large, or that the real one lacks, and can choose the wrong order."], "values": {"log_moment_slope_with_log_volume": 1.56, "hydrostatic_bulk_modulus_GPa": 99.7}, "structure": {"cell": {"a": 3.973, "c": 15.551}, "sites": [["Zr", "2a", 0, 0, 0], ["Mn", "4e", 0, 0, 0.2428], ["Al", "2b", 0, 0, 0.5], ["Al", "8g", 0, 0.5, 0.1385]], "relaxed_in": "r²SCAN", "starting_structure": "a calculated one from the Open Quantum Materials Database"}, "ground_state": {"method": "r²SCAN", "program": "dft", "energy_above_hull_meV_per_atom": 0, "magnetic_order": "ferromagnetic"}, "notes_on_the_results": {"notes": ["With 2% less and more volume (steps of 0.02 in ln V), and the shape and atoms relaxed, in the same magnetic order, the pressure changes by +2.19 and −1.79 GPa, which is a bulk modulus of 99.7 GPa. Each 1% of volume changes a by 0.33% and c by 0.34%.", "The integral of the spin density's size, which is 0.86 μB per atom, changes by −2.70% when squeezed and by +3.53% when stretched, so d ln m/d ln V is 1.56. The net moment changes by −0.111 and +0.189 μB per formula unit."]}, "run_times": {"this_property": ["r²SCAN relaxation in a fixed cell, 7 runs (8 atoms, 800 k-points, spin-polarised): from 11 s (2 steps) to 27 s (3 steps) on 16 vCPUs (Intel Xeon), summing to 1.9 min."]}}